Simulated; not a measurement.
{"formula": "CdZn3O4", "space_group": "Pmn2_1", "property": "surface energy and band edges", "of": {"face": "(0 1 0)", "termination": "Zn2O2, with O at 0.83 Å beneath it as cut"}, "method": {"name": "r²SCAN on a slab, with HSE06 for the band edges that are marked so", "program": "dft", "known_error": "In our tests on ten faces, ionisation energies were on average 0.4 eV off in HSE06 and 0.8 in r²SCAN, and up to 1.1 and 1.7 too low (MgO), and seven faces' affinities 0.3 and 0.4 eV off on average, and up to 0.9 and 1.2; the surface energy is untested."}, "notes": ["The band edges are the crystal's own, and leave out the face's states in the gap.", "The cut breaks 11.3 Zn–O (1.97 Å) bonds per nm², for the two new faces together.", "The slab is bare and stoichiometric. A learned potential (PET-OMat) chose its cut and starting positions, from which r²SCAN relaxed it, with its middle held. A reconstruction may have been missed.", "The remaining notes are on the crystal's structure and ground state.", "The gap of an oxide of Zn, Cd, In or tetravalent Sn in r²SCAN is often half the real one."], "caution": "The crystal's structure or ground state is in some doubt; see the notes after the results.", "values": {"surface_energy_J_per_m2": 1.09, "ionisation_energy_eV": 6.32, "electron_affinity_eV": 5.53, "ionisation_energy_hse06_eV": 7.11, "electron_affinity_hse06_eV": 5.12, "gap_at_face_eV": 0.39, "filled_surface_states_above_valence_top_eV": 0.39, "tensile_surface_stress_averaged_over_directions_N_per_m": -1.5, "outer_atoms_move_out_from_slab_middle_A": {"Zn": -0.33, "O": -0.04}}, "structure": {"cell": {"a": 6.657, "b": 5.757, "c": 5.338}, "sites": [["Cd", "2a", 0, 0.1637, 0], ["Zn", "2a", 0, 0.8226, 0.4986], ["Zn", "4b", 0.2486, 0.3361, 0.5005], ["O", "2a", 0, 0.1585, 0.583], ["O", "2a", 0, 0.8025, 0.129], ["O", "4b", 0.2325, 0.6545, 0.6319]], "relaxed_in": "r²SCAN", "starting_structure": "a calculated one from the Alexandria database", "slab": {"atoms": 48, "thickness_A": 17.3, "surface_cell": {"a": 5.34, "b": 6.66, "gamma": 90.0}}}, "ground_state": {"method": "r²SCAN", "program": "dft", "energy_above_hull_meV_per_atom": 25, "magnetic_order": "none"}, "notes_on_the_results": {"notes": ["Another cut of this face gives 1.0 J/m².", "The remaining notes are on the crystal's structure and ground state.", "Learned potentials relaxed some other structures of this formula and put them higher, and DFT didn't calculate them, so one may still be lower."]}, "run_times": {"this_property": ["The learned potential PET-OMat, first guess at the structure, which DFT may not use (16 atoms): 10 s on 4 vCPUs (AMD EPYC).", "The learned potential PET-OMat, screening and relaxations of candidate slabs, 3 runs (at most 128 atoms): from 99 s (1 face) to 6.8 min (13 faces) on 16 vCPUs (AMD EPYC), summing to 10 min.", "r²SCAN relaxation in a fixed cell, 8 runs (cell with vacuum): from 16 s (32 atoms, 20 k-points, 4 steps) to 45 s (80 atoms, 15 k-points, 5 steps) on 16 vCPUs (AMD EPYC), summing to 4.0 min.", "r²SCAN single point, 9 runs (cell with vacuum): from 17 s (32 atoms, 30 k-points) to 63 s (80 atoms, 24 k-points) on 16 vCPUs (AMD EPYC), summing to 4.8 min.", "r²SCAN single point, 7 runs: from 18 s (32 atoms, 9 k-points, cell with vacuum) to 35 s (48 atoms, 6 k-points, cell with vacuum) on 4 vCPUs (AMD EPYC), summing to 3.2 min.", "r²SCAN single point with band energies, 4 runs (cell with vacuum): from 49 s (48 atoms, 30 k-points, bands at 22 k-points) to 2.4 min (80 atoms, 24 k-points, bands at 22 k-points) on 16 vCPUs (AMD EPYC), summing to 5.2 min.", "r²SCAN single point with band energies, 2 runs (16 atoms, bands at 1 k-point): 15 s (90 k-points) and 16 s (108 k-points) on 4 vCPUs (AMD EPYC).", "HSE06 single point, 5 runs: from 28 s (16 atoms, 90 k-points) to 83 s (48 atoms, 6 k-points, cell with vacuum) on 16 vCPUs (AMD EPYC), summing to 4.3 min.", "Together these used 7.9 vCPU-hours.", "These runs were for 4 cuts of its faces together."]}}